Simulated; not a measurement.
{"formula": "SrCoTaO5", "space_group": "C2/c", "property": "orbital make-up of the electronic states", "method": {"name": "r²SCAN+U (U = 2.3 eV on Co), with Löwdin's projections of the states", "program": "our DFT code", "known_error": "In our tests on eleven compounds of Cr to Ni, VASP's U, which acts on other orbitals than our DFT code's, gave the d states 1 to 9 points more of the valence edge, in one made the lowest empty state another band's, and moved the d states' centre up by up to 0.4 eV and the anion's p down by up to 0.6 in the five where those were compared, while another choice of orbitals often changes a share by 10 to 60% of itself."}, "notes": ["Our DFT code projects the states on free atoms' orbitals, made orthogonal by Löwdin's method, and our own script averages over energy, so counts and shares are approximate.", "A shell's centre is the mean energy of the middle 80% of its filled states, over all its element's atoms, and its marks are the means around their 10% and 90% points. Its count includes its share of the bonds, so a formally empty shell has one too.", "What a shell has below the lowest energy that is counted, as in the 2s bands of N, O and F, is left out, so its count can be short.", "Energies are from the valence-band top, and states are counted down to −12 eV. A shell may have gaps between its marks, so its centre is a mean and needn't be a level. Weight in a distant band can pull a mark far out, and the centre too.", "The U lowers the filled states of the shell that it acts on and raises the empty ones, so these figures depend on its size.", "The shares of the highest filled and the lowest empty state are means over any states that are degenerate with them. Those within 0.3 eV can differ, since a flatter band nearby can outweigh that state.", "The rest of the states lies in shells that aren't named, such as most elements' outer s, or in no orbital, as between the atoms. Most metals' empty p shells aren't projected on, so their neighbours' counts and shares take in part of that weight.", "The empty d shell of Sr is projected on for the shares, and not for the counts.", "The d shell of Sr is wide enough to take in part of the neighbours' states, so its weight in the filled states can be too high.", "These states are calculated without spin–orbit coupling, which would split Ta 5d.", "The remaining notes are on the crystal's structure and ground state.", "In our tests on oxides, the gap in r²SCAN with a U missed measured ones by 0.5 eV on average, and was about as often too wide as too narrow.", "r²SCAN+U can choose the wrong magnetic order, or give one to a crystal that really has none."], "caution": "The crystal's structure or ground state is in some doubt; see the notes after the results.", "structure": {"cell": {"a": 6.72, "b": 9.374, "c": 7.455, "beta": 112.1}, "sites": [["Sr", "4e", 0, 0.3294, 0.25], ["Co", "4e", 0, 0.6808, 0.25], ["Ta", "4a", 0, 0, 0], ["O", "4e", 0, 0.0636, 0.25], ["O", "8f", 0.09, 0.1974, 0.5977], ["O", "8f", 0.1918, 0.4459, 0.9189]], "relaxed_in": "r²SCAN+U (U = 2.3 eV on Co)", "starting_structure": "a calculated one from the Alexandria database"}, "values": {"filled_shells": {"Co 3d": {"electrons_per_atom": 6.8, "centre_eV": -4.46, "lower_mark_eV": -6.5, "upper_mark_eV": -0.9}, "Ta 5d": {"electrons_per_atom": 2.3, "centre_eV": -3.91, "lower_mark_eV": -5.6, "upper_mark_eV": -2.0}, "O 2p": {"electrons_per_atom": 5.1, "centre_eV": -2.49, "lower_mark_eV": -4.9, "upper_mark_eV": -0.8}}, "shares_within_0.3_eV_of_the_valence_band_top_percent": {"O 2p": 64, "Co 3d": 32, "Ta 5d": 1, "Sr 4d": 1, "the rest": 2}, "shares_within_0.3_eV_of_the_conduction_band_bottom_percent": {"Co 3d": 75, "O 2p": 19, "Ta 5d": 4, "Sr 4d": 1, "the rest": 1}, "shares_of_the_highest_filled_state_percent": {"O 2p": 66, "Co 3d": 29, "Ta 5d": 1, "Sr 4d": 1, "the rest": 2}, "shares_of_the_lowest_empty_state_percent": {"Co 3d": 76, "O 2p": 16, "Ta 5d": 6, "Sr 4d": 1, "the rest": 1}}, "ground_state": {"method": "r²SCAN+U", "program": "our DFT code", "energy_above_hull_meV_per_atom": 70, "magnetic_order": "antiferromagnetic"}, "notes_on_the_results": {"notes": ["The remaining notes are on the crystal's structure and ground state.", "The electrons with a U may settle in several states, and this is the lowest that a search found in this cell."]}, "run_times": {"this_property": ["Our DFT code, r²SCAN+U single point with density of states, 2 runs (32 atoms, 48 k-points, 432-point k-mesh for the density of states, spin-polarised): 3.4 to 4.3 min each on 16 vCPUs (AMD EPYC).", "Of these, the runs added for the analysis of the shells (methods run: r²SCAN+U) used 54 vCPU-minutes.", "Of these, the runs added for the analysis of the band edges (methods run: r²SCAN+U) used 69 vCPU-minutes.", "A calculation may also rest on runs that weren't added for it."]}}